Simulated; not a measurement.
{"formula": "InAl3N4", "space_group": "Cm", "property": "core-level binding energy in X-ray photoemission", "of": {"line": "Al 2p3/2"}, "method": {"name": "HSE06 without the valence electrons' spin–orbit coupling, with a core electron taken out of one atom in a supercell of 64 atoms, and the valence electrons relaxed (ΔSCF)", "program": "dft", "known_error": "In our tests without moments, this calculation in HSE06 missed 25 measured lines of B to Ti by 0.45 eV on average, mostly on the low side."}, "notes": ["The hole leaves the supercell charged. The DFT code adds 0.46 eV for its periodic images, with the electrons' permittivity of 4.7 to 5.0 that it gives in r²SCAN.", "Counted from the valence band's top, an energy tells as much of that top as of the atom's charge, and a spectrum that is counted from the Fermi level would lie higher.", "The sites of Al are numbered as the structure lists them, and a value without a site is the mean over its atoms.", "The energies are the calculation's own, with no measured line to set their scale. In the supercell, the DFT code's search for a lower state of the electrons was off. Satellites, vibrations and surfaces are left out.", "The remaining notes are on the crystal's structure and ground state.", "The gap in r²SCAN is typically 20 to 30% too narrow, by our tests."], "structure": {"cell": {"a": 11.774, "b": 3.202, "c": 5.575, "beta": 117.84}, "sites": [["In", "2a", 0, 0, 0], ["Al", "2a", 0.2443, 0, 0.5813], ["Al", "2a", 0.4968, 0, 0.5036], ["Al", "2a", 0.7546, 0, 0.0932], ["N", "2a", 0.2037, 0, 0.2049], ["N", "2a", 0.4232, 0, 0.734], ["N", "2a", 0.6861, 0, 0.6944], ["N", "2a", 0.9375, 0, 0.2983]], "relaxed_in": "r²SCAN", "starting_structure": "an ordered model of a disordered alloy, made by putting other elements into a structure from the Materials Project or the Crystallography Open Database and relaxing it with the learned potential PET-OMat"}, "values": {"binding_energy_from_the_valence_band_top_eV": 71.4, "binding_energy_from_the_valence_band_top_by_site_eV": {"Al1": 71.44, "Al2": 71.24, "Al3": 71.52}, "counted_from": "the valence band's top"}, "ground_state": {"method": "r²SCAN", "program": "dft", "energy_above_hull_meV_per_atom": 85, "magnetic_order": "none"}, "notes_on_the_results": {"notes": ["The same calculation in plain r²SCAN gives a mean of 73.51 eV. Part of that difference is the core's own, and alike in all of the element's crystals."]}, "run_times": {"this_property": ["HSE06 single point (8 atoms, 64 k-points): 11 s on 16 vCPUs (AMD EPYC).", "r²SCAN DFPT permittivity and Born charges with their ground state (8 atoms, 192 k-points, further k-points of its own for the field's response): 13 s on 16 vCPUs (AMD EPYC).", "pydefect, image-charge correction: 1 s on 4 vCPUs (Intel Xeon).", "HSE06 ΔSCF core-level binding energy from a ground state and a spin-polarised core-hole run, 3 runs (64 atoms, 8 k-points): 15 min each on 16 vCPUs (AMD EPYC), summing to 45 min.", "r²SCAN single point (8 atoms, 64 k-points): 5 s on 4 vCPUs (AMD EPYC).", "r²SCAN ΔSCF core-level binding energy from a ground state and a spin-polarised core-hole run, 3 runs (64 atoms, 8 k-points): 37 to 57 s each on 16 vCPUs (AMD EPYC), summing to 2.4 min.", "Together these used 13 vCPU-hours."]}}